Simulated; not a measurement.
{"formula": "C5H6F6O2", "space_group": "P1", "property": "refractive index and optical absorption", "method": {"name": "r²SCAN+rVV10 by independent particles, moved to HSE06's gap, without excitons, local fields, phonons or spin–orbit coupling", "program": "dft", "known_error": "In our tests on three crystals of molecules or rare-gas atoms the refractive index was 6 to 9% too high, partly because their relaxed cells are denser than the measured ones."}, "notes": ["The onsets rest on HSE06's gap, which is too narrow in such crystals, and leave out excitons, which lower a real edge and so take back much of that error, or reverse it. In our two tests, that gap lay 0.3 and 0.4 eV above the measured edge of absorption.", "The remaining notes are on the crystal's structure and ground state.", "In a crystal of molecules, the gap in r²SCAN+rVV10 was typically 35 to 45% narrower than by G₀W₀ in our tests."], "structure": {"cell": {"a": 4.724, "b": 5.581, "c": 13.094, "alpha": 84.44, "beta": 88.03, "gamma": 87.24}, "sites": [["C", "1a", 0, 0, 0], ["C", "1a", 0.052, 0.9573, 0.1163], ["C", "1a", 0.2053, 0.7174, 0.1474], ["C", "1a", 0.2722, 0.7271, 0.6497], ["C", "1a", 0.4075, 0.9656, 0.6179], ["C", "1a", 0.4795, 0.0036, 0.5016], ["C", "1a", 0.568, 0.2564, 0.4573], ["C", "1a", 0.6892, 0.2613, 0.348], ["C", "1a", 0.7849, 0.2691, 0.8503], ["C", "1a", 0.9029, 0.2576, 0.9574], ["H", "1a", 0.0664, 0.6246, 0.2867], ["H", "1a", 0.0814, 0.5742, 0.123], ["H", "1a", 0.075, 0.721, 0.6095], ["H", "1a", 0.3869, 0.6399, 0.79], ["H", "1a", 0.4131, 0.712, 0.1088], ["H", "1a", 0.4181, 0.5824, 0.6273], ["H", "1a", 0.5373, 0.1813, 0.3015], ["H", "1a", 0.5614, 0.5845, 0.2924], ["H", "1a", 0.5913, 0.1701, 0.8541], ["H", "1a", 0.8869, 0.1528, 0.3478], ["H", "1a", 0.8981, 0.591, 0.795], ["H", "1a", 0.941, 0.1813, 0.8007], ["O", "1a", 0.2134, 0.7065, 0.7564], ["O", "1a", 0.2398, 0.6932, 0.2546], ["O", "1a", 0.7441, 0.4991, 0.3096], ["O", "1a", 0.7198, 0.5098, 0.8133], ["F", "1a", 0.1321, 0.3985, 0.9548], ["F", "1a", 0.1985, 0.143, 0.1448], ["F", "1a", 0.2362, 0.154, 0.6446], ["F", "1a", 0.2433, 0.9393, 0.9488], ["F", "1a", 0.2498, 0.9497, 0.4504], ["F", "1a", 0.3341, 0.4096, 0.4586], ["F", "1a", 0.6525, 0.974, 0.6695], ["F", "1a", 0.6932, 0.8425, 0.4812], ["F", "1a", 0.7086, 0.3464, 0.0246], ["F", "1a", 0.7572, 0.335, 0.5211], ["F", "1a", 0.801, 0.8469, 0.9785], ["F", "1a", 0.7949, 0.9657, 0.1669]], "relaxed_in": "r²SCAN+rVV10", "starting_structure": "a measured one from the Crystallography Open Database"}, "values": {"refractive_index_at_long_wavelengths": 1.47, "electronic_permittivity": 2.17, "refractive_index_at_589_nm": 1.48, "refractive_index_at_589_nm_by_polarisation": {"at 42° from b": 1.46, "at 47° from c": 1.48, "along a": 1.5}, "birefringence_at_long_wavelengths": 0.038, "birefringence_at_589_nm": 0.039, "abbe_number": 99, "onset_of_direct_absorption_at_1_per_μm_eV": 7.79, "onset_above_band_gap_eV": 0.08, "onset_of_direct_absorption_at_10_per_μm_eV": 8.72, "direct_absorption_at_589_nm_per_μm": 0, "efficiency_of_an_ideal_solar_cell_0.5_μm_thick_by_direct_absorption_percent": 0.0}, "ground_state": {"method": "r²SCAN+rVV10", "program": "dft", "energy_above_hull_meV_per_atom": 245, "magnetic_order": "none"}, "notes_on_the_results": {"notes": ["Every transition is moved up by 1.38 eV, which makes the least direct gap 7.76 eV, as in HSE06. The band gap in HSE06 is 7.71 eV, and without phonons nothing is absorbed between the two.", "The transition across r²SCAN+rVV10's least direct gap, at Γ, is weak: its Kane energy 2|p|²/m is 0.53 eV, as a mean over polarisations. That is summed over the 2 transitions within about 0.03 eV of the lowest. No transition at that point up to 3.0 eV higher has a mean Kane energy of 1 eV.", "Some polarisation reaches 1 per μm at 7.77 eV, and at 8.30 eV all of them do, a spread of 0.54 eV.", "Up to 15 eV, the mean ε₂, smoothed, has peaks of 0.47 at 8.8 eV, 2.1 at 12.6 eV and 2.1 at 13.6 eV.", "The remaining notes are on the crystal's structure and ground state.", "Its volume ends 7% smaller than in the measured structure from which it began. The calculation leaves out thermal and zero-point expansion."]}, "run_times": {"this_property": ["HSE06 single point (38 atoms, 16 k-points): 89 s on 16 vCPUs (Intel Xeon).", "r²SCAN+rVV10 single point with independent-particle optics, 2 runs (38 atoms, 50 k-points): 18 s (1 k-point for the optics, 64 empty bands) and 2.9 min (92 empty bands) on 16 vCPUs (AMD EPYC).", "Together these used 75 vCPU-minutes."]}}